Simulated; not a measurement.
{"formula": "NbCoZn", "space_group": "P-62m", "property": "electric field gradients and quadrupole couplings", "method": {"name": "r²SCAN", "program": "dft", "known_error": "In our tests on 74 crystals, none a known magnet or with a U, 83 quadrupole couplings lay typically 10% from the measured ones, but small ones can be far off, and in four salts with nearly degenerate d orbitals Fe's Mössbauer splittings were mostly 1.6 to 3 times too large."}, "notes": ["The gradients are for atoms at rest. Vzz is the tensor's principal value of largest size. A coupling is the size of eQVzz/h, for the isotope's tabulated quadrupole moment Q (Stone, IAEA, INDC(NDS)-0833, 2021). A site's number counts its element's sites in the structure's order.", "The remaining notes are on the crystal's structure and ground state.", "r²SCAN puts the magnetic metals Cr, Fe and Co too low in energy beside many of their compounds, so one that has been made can seem unstable, most of all where that element is among its competing phases.", "r²SCAN can give a metal moments that are too large, or that the real one lacks, and can choose the wrong order."], "caution": "Some of these results are doubtful; see the notes after them.", "values": {"sites": {"Nb": {"Vzz_1e21_V_per_m2": 1.34, "asymmetry": 0.24, "Vzz_axis": "at right angles to c (towards a neighbouring Co)", "isotope": "93Nb", "quadrupole_coupling_size_MHz": 10.4, "highest_NQR_line_MHz": 1.72}, "Co1": {"Vzz_1e21_V_per_m2": 6.73, "asymmetry": 0.0, "isotope": "59Co", "quadrupole_coupling_size_MHz": 68.3, "highest_NQR_line_MHz": 14.6}, "Co2": {"Vzz_1e21_V_per_m2": 7.13, "asymmetry": 0.0, "isotope": "59Co", "quadrupole_coupling_size_MHz": 72.4, "highest_NQR_line_MHz": 15.5}, "Zn": {"Vzz_1e21_V_per_m2": 1.84, "asymmetry": 0.67, "isotope": "67Zn", "quadrupole_coupling_size_MHz": 5.43, "highest_NQR_line_MHz": 1.52}}}, "structure": {"cell": {"a": 6.891, "c": 3.041}, "sites": [["Nb", "3f", 0.3865, 0, 0], ["Co", "1a", 0, 0, 0], ["Co", "2d", "1/3", "2/3", 0.5], ["Zn", "3g", 0.7241, 0, 0.5]], "relaxed_in": "r²SCAN", "starting_structure": "a calculated one from the Alexandria database"}, "ground_state": {"method": "r²SCAN", "program": "dft", "energy_above_hull_meV_per_atom": 106, "magnetic_order": "ferrimagnetic", "kind_of_order_is_decided_in_this_method": false}, "notes_on_the_results": {"notes": ["By Löwdin's projections, Nb's d orbitals hold 4.67 electrons, and dxy + dx²−y² − (dxz + dyz)/2 − dz² is −0.13, with z along the axis of Vzz. These counts move charge from anions to cations, so they compare only between sites with like neighbours, and to about 0.03 electron. A positive imbalance makes Vzz more positive, but uneven p orbitals, which aren't counted, often outweigh it.", "At Co1, Co2 and Zn, a coarser mesh of k-points may change the gradient by up to a quarter, or by 0.04 × 10²¹ V/m² where it is small.", "The gradients are those of the magnetic state, whose order, uneven filling of the orbitals or slight distortion can give a site a gradient or an asymmetry that the structure's symmetry forbids. Where it makes a site's atoms differ, the largest is given. Vzz runs from +5.97 to +7.13 at Co2. An NQR line leaves out the hyperfine field of that order, which would split it.", "The remaining notes are on the crystal's structure and ground state.", "The magnetic order is undecided, since most of the net moment is that of Co spins, alone or in chains or layers, on which the other spins' couplings largely cancel, and no order was obtained that differs only in that these alternate."]}, "run_times": {"this_property": ["r²SCAN single point with electric field gradients, 2 runs (9 atoms, spin-polarised): 91 s (1,701 k-points) and 3.1 min (3,888 k-points) on 16 vCPUs (AMD EPYC).", "r²SCAN single point (9 atoms, 816 k-points, spin-polarised): 75 s on 16 vCPUs (AMD EPYC).", "Together these used 94 vCPU-minutes."]}}